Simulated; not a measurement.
{"step": "CCC* → C2* + C*", "face": "Mo(321)", "about": "Part of a survey of atoms and small clusters of C, B, Si and P, some with N or O, which a precursor or co-reactant might leave in the thermal atomic layer deposition of Mo on itself. The slab was cut from the crystal at rev-vdW-DF2's lattice (a = 3.149 Å), and is 8.2 Å thick, with its lowest 45% of atoms held. It has narrow (110) terraces, between close-packed steps. In rev-vdW-DF2's tests of this slab with Cl, CO and an adatom, a finer k-mesh than the energies' moved an energy of adsorption by up to 0.02 eV (0.9%), a wider cell (where the site was the same) by 0.010 eV (0.5%), and more held layers by 0.007 eV (0.4%), where the percentages are of those energies' mean size.", "method": "Plane-wave PAW DFT in our DFT code. rev-vdW-DF2 made the structures and vibrations, from starts that learned potentials proposed, and r²SCAN+rVV10, optB88-vdW and RPBE are single points on those structures. optB88-vdW is close kin to rev-vdW-DF2, so their agreement shows little, and RPBE has no dispersion, so it binds large fragments too weakly. A star marks what is adsorbed. Each fragment is alone in its cell on a clean face, where a film that grows is crowded and rough. Energies are electronic, with no zero-point energy unless they say so. The slab is Mo66, with its lowest 30 atoms held, in a cell of 1.11 nm² by 22.5 Å, with a dipole correction. Its k-mesh is 2×2 shifted for structures and 3×3 for energies, which are extrapolated from a Gaussian smearing of 0.2 eV. Each energy had a search for lower electronic states. rev-vdW-DF2's also tested for a magnet, and the other methods have spin only where it found one. Wavenumbers are with the slab held still, so by the reduced mass the stretch of a bond to one of its atoms is too low, by up to about half where that atom is much the lighter. Reactants and products are each at their lowest found, and apart, from runs that aren't among those timed here. Atoms count as bonded within 1.22 times the sum of their covalent radii plus 0.1 Å, and hollows of different stacking aren't told apart.", "search": "The learned potential PET-MAD began 18 scans and 40 guesses with the bonds half made, and refined the lowest, which it also tried at 24 other places. Another learned potential climbed from 32 copies of the lowest tops. DFT tried 1 of the lowest paths, and a lower one may exist. Moves between sites and conformers are taken to be faster than the step. One calculator jumped between all these structures, which is the likely cause of any warning on its trajectory's energy.", "known_errors": ["Against 15 barriers of small molecules on Ru, Rh, Ir and NiAl, derived from measurements (three are those of functionals that match molecular beams, one of them RPBE), the mean absolute error was 0.41 eV (46% of the mean size) in rev-vdW-DF2, 0.50 (55%) in r²SCAN+rVV10, 0.35 (39%) in optB88-vdW and 0.16 (18%) in RPBE. On average rev-vdW-DF2 put the 7 from the gas 0.56 eV (77%) too low, the 5 splittings on the surface 0.29 eV (31%) too low and the 3 recombinations 0.28 eV (22%) too high. In rev-vdW-DF2, 29 differences between them of over 0.2 eV (0.87 on average) were 58% off, and 86% had the right sign. So rev-vdW-DF2 missed our pass mark (0.2 eV and 25%, with differences under 50% off and 85% right in sign). RPBE met it. Trends between faces are barely tested. No measured case had a halogen, a precursor or a large ligand, or was on Mo or a silicide.", "No measured case had B, Si, P, a bare cluster or a C–C scission, and the error in an energy of formation grows with each atom.", "A random 162 steps were searched again on PET-MAD alone, about three times as hard and from another seed. In rev-vdW-DF2 its top was over 0.1 eV lower (about 14% of a typical barrier) in 24, and that much higher in 11. Only 10 of the lower ones were converged saddles that lead to the products, and those were at most 0.5 eV lower.", "As a test of the program alone, VASP made r²SCAN+rVV10 single points on the same structures for 1099 steps of smaller fragments without spin. Its barriers differed from our DFT code's by a mean 0.004 eV (0.6% of their mean size), and by at most 0.03."], "outcome": "The top is a saddle that was converged on DFT's forces, with a negative curvature along its mode. DFT relaxations from its two sides gave the structures before and after it. Those could stop at 0.05 eV/Å, so either may be a shelf and no true minimum.", "top_above_the_reactants_eV": {"rev-vdW-DF2": 0.45, "r²SCAN+rVV10": 0.46, "optB88-vdW": 0.44, "RPBE": 0.45, "range": "0.02 eV, 4% of their mean size (0.02 eV without RPBE)"}, "reaction_energy_eV": {"rev-vdW-DF2": -0.41, "r²SCAN+rVV10": -0.53, "optB88-vdW": -0.5, "RPBE": -0.48, "range": "0.12 eV, 25% of their mean size (0.12 eV without RPBE)", "signs": "agree"}, "rates": {"about": "By transition-state theory, at kT/h over the highest in free energy of the top and the two sides, with no tunnelling, diffusion or count of equivalent paths. Where two fragments meet, a constant is per site, and is to be multiplied by both coverages. The adsorbate's atoms vibrate harmonically on a rigid slab, with imaginary modes and those under 50 cm⁻¹ raised to that, which understates the entropy of what is loosely bound.", "°C": [200, 300, 400], "forward": {"rev-vdW-DF2_zero_point_change_to_the_top_eV": -0.05, "rev-vdW-DF2_prefactor_over_the_top_at_300_°C_per_s": "1.0e+13", "log10_rate_constant_per_s": {"rev-vdW-DF2": [8.6, 9.4, 10.0], "r²SCAN+rVV10": [8.5, 9.3, 9.9], "optB88-vdW": [8.7, 9.5, 10.1], "RPBE": [8.7, 9.5, 10.1], "range": [0.2, 0.2, 0.2], "range_without_RPBE": [0.2, 0.2, 0.2]}}, "backward": {"rev-vdW-DF2_zero_point_change_to_the_top_eV": -0.01, "rev-vdW-DF2_prefactor_over_the_top_at_300_°C_per_s": "4.2e+12", "log10_rate_constant_per_s": {"rev-vdW-DF2": [3.5, 5.1, 6.2], "r²SCAN+rVV10": [2.1, 4.0, 5.3], "optB88-vdW": [2.7, 4.5, 5.7], "RPBE": [2.9, 4.6, 5.8], "range": [1.4, 1.1, 0.9], "range_without_RPBE": [1.4, 1.1, 0.9]}}}, "in_rev-vdW-DF2": {"apart": {"CCC*": "C to 4 Mo (×2); C to 3 Mo", "C*": "C to 4 Mo", "C2*": "C to 4 Mo; C to 3 Mo"}, "along_the_path": {"before": {"eV_against_the_top_on_the_structures_mesh": -0.45, "parting_C1–C2_Å": 1.46, "bonded": "C to 4 Mo (×2); C to 3 Mo"}, "top": {"eV_against_the_top_on_the_structures_mesh": 0.0, "parting_C1–C2_Å": 1.96, "bonded": "C to 4 Mo (×2); C to 3 Mo"}, "after": {"eV_against_the_top_on_the_structures_mesh": -0.26, "parting_C1–C2_Å": 2.53, "bonded": "C to 4 Mo (×2); C to 3 Mo"}}, "at_the_top": {"bonds_to_the_slab_Å": {"C1–Mo(s)": [2.08, 2.12, 2.2, 2.2], "C2–Mo(s)": [2.1, 2.17, 2.25], "C3–Mo(s)": [2.14, 2.23, 2.25, 2.35]}, "own_bonds_Å": {"C2–C3": 1.38}, "bader_charge_e": -2.37, "bader_charges_e": {"C1": -0.99, "C2": -0.63, "C3": -0.75}, "work_function_eV": {"clean": 4.45, "with_it": 4.62}, "d_band_centre_of_the_bonded_atoms_when_clean_eV": -0.2, "largest_move_of_a_slab_atom_Å": 0.32, "wavenumbers_cm-1": "326i 333 374 426 450 476 510 535 1240", "structure_Å": "C1 0.00 0.00 0.07; C2 0.67 -1.76 0.62; C3 1.98 -1.89 0.20; Mo(s) -1.34 0.68 -1.42; Mo(s) 0.75 -1.26 -1.57; Mo(s) 1.51 1.22 -0.66; Mo(s) -1.37 -1.72 0.13; Mo(s) 0.69 -3.84 -0.02; Mo(s) 2.77 -3.15 -1.46; Mo(s) 3.53 -0.69 -0.65"}}, "run_times": ["a search for a fragment's poses with the learned potential PET-MAD (69 atoms): 200 s on 16 vCPUs (AMD EPYC).", "a search for a step's saddles with the learned potential PET-MAD (69 atoms): 590 s on 16 vCPUs (AMD EPYC).", "rev-vdW-DF2 search for a saddle and its ends in our DFT code, with the learned potential PET-MAD choosing the steps (69 atoms): 277 s on 16 vCPUs (AMD EPYC).", "rev-vdW-DF2 relaxation of a slab in our DFT code (66 atoms): 29 s on 16 vCPUs (AMD EPYC).", "rev-vdW-DF2 single point on a slab in our DFT code, with a search for lower electronic states, 3 runs (66 to 69 atoms): 15 to 275 s each on 16 vCPUs (AMD EPYC).", "r²SCAN+rVV10 single point on a slab in our DFT code, with a search for lower electronic states, 2 runs (66 to 69 atoms): 109 to 390 s each on 16 vCPUs (AMD EPYC, Intel Xeon).", "optB88-vdW single point on a slab in our DFT code, with a search for lower electronic states, 2 runs (66 to 69 atoms): 31 to 93 s each on 16 vCPUs (AMD EPYC, Intel Xeon).", "RPBE single point on a slab in our DFT code, with a search for lower electronic states, 2 runs (66 to 69 atoms): 29 to 38 s each on 16 vCPUs (AMD EPYC).", "searches for saddles and their ends with a learned potential, and not DFT (69 atoms): 20 s on one shared H100.", "rev-vdW-DF2 force constants of an adsorbate by finite differences in our DFT code (69 atoms): 448 s on 16 vCPUs (Intel Xeon)."]}